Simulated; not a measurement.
{"material": "amorphous SiO₂/largely crystalline HfO₂ with an oxide layer of 50% Mg and 50% U", "family": "dipole layers between amorphous silica and largely crystalline hafnia", "design": {"dopant": "U", "codopant": "Mg", "share": 50}, "added_cations_1e14_per_cm2": {"Mg": 3.63, "U": 3.63}, "method": "Learned potentials made this structure. NEP89 quenched the two films, and PET-MAD relaxed them, and then, with every mass set to 25 u, melted the middle of the stack at 5000 K, held it at 3200 K for 4.5 ps, cooled it to 1400 K in 9 ps and then to 100 K, and relaxed it. r²SCAN at 500 eV (PAW, Γ point, dipole correction) then relaxed it for up to 12 steps, towards 0.12 eV/Å. Atoms tagged 0 stayed where the potentials put them, and those tagged 2 moved as one body. The undoped stacks' and crystalline oxides' values were calculated beforehand in the DFT code, with the same PAW files. A threshold shift is the vacuum step of a blank, which is the same stack with a layer of HfO₂, less this stack's.", "check_against_measurements": "This method missed its check: for six elements, differences between mean shifts were 0.32 V off, where 0.25 was allowed and predicting no change gives 0.44. That supports a large change's direction, and not its size. The other quantities are unchecked. No measured shift was compared for U.", "limits": "There is no silicon channel, gate metal or fixed charge, and the layer was put at the interface by hand. The potentials have no explicit long-range electrostatics. PET-MAD's energies favour large dipoles more than r²SCAN's do, so it probably exaggerates differences between layers. The slab's free faces can set its gap. The melt's height is fixed by an assumed volume for each oxide, which the added thickness mostly repeats.", "note": "This is one small glass. Its step scatters from glass to glass by 0.6 to 1.2 V, depending on the layer, so only the mean of many is a prediction. A state's shares are as the DFT code divides it among the atoms, and another division would give other shares.", "zero_of_the_shifts": "The blank only adds HfO₂ to HfO₂, which should shift nothing, yet its vacuum step lies 0.26 ± 0.05 V from that of the stack with no layer, for an unknown cause. So the zero of these shifts is unsure by about that much, and those from the blank were mostly more negative than the measured ones.", "threshold_shift_of_all_cells_V": {"mean": -0.366, "standard_error": 0.068, "cells": 126, "mean_from_the_stack_with_no_layer": -0.092}, "r2SCAN": {"vacuum_step_hafnia_less_silica_eV": -1.58, "slab_gap_eV": 1.195, "highest_filled_state_shares": {"O": 0.7, "Si": 0.0, "Hf": 0.01, "Mg": 0.0, "U": 0.28}, "lowest_empty_state_shares": {"O": 0.09, "Si": 0.0, "Hf": 0.0, "Mg": 0.0, "U": 0.91}, "threshold_shift_V": -0.806, "largest_force_left_eV_per_angstrom": 0.118, "dopants": {"Mg": {"effective_coordination_number": 4.34, "oxygen_bond_angstrom": 2.053, "share_of_its_oxygens_on_Si": 0.47, "share_of_its_oxygens_on_Hf": 0.41}, "U": {"effective_coordination_number": 3.42, "oxygen_bond_angstrom": 1.941, "share_of_its_oxygens_on_Si": 0.25, "share_of_its_oxygens_on_Hf": 0.38}}, "Si_O_Si_bridges": 43, "oxygens_on_one_Si": 10, "O_O_bonds": 0}, "structure_from_the_learned_potentials": {"cell_angstrom": [10.5, 10.5, 29.0], "elements": "O Si Si Si O O O Si O O O Si Si O Si O Si Si Si O Si O O Si O O O Si Si O O O O O Si O O Si O O Si O O O O Si O O Si O O O O Si O Si O O O Si Si O O Si O O O O O O O O Hf O O Hf O O O O Hf O O Hf Hf O Hf O O O Hf O Hf O O O O O Hf O Hf O O O Hf O O Hf O O Hf Hf O O Hf O O O O Hf Hf O O O O Hf O Hf O O Hf O O O Hf O O O Hf O Hf O O Hf O Mg Mg O U O Mg O O O O O O O O O Mg O U O O O U U", "tags": "111000111110010001101110010110011100010110000011001010110000011100100001212122111212211222111112212121112212111121222211221111222212112222221121111111111111111111111111", "positions_angstrom": [[4.462, 10.331, 11.112], [3.573, 5.254, 10.862], [6.311, 7.425, 9.025], [1.159, 3.825, 5.828], [6.919, 7.622, 5.844], [6.469, 1.469, 6.065], [10.099, 4.222, 9.781], [9.71, 3.125, 10.918], [9.072, 9.037, 11.899], [7.228, 10.263, 10.775], [2.188, 9.221, 10.08], [8.874, 3.632, 6.153], [10.361, 4.846, 8.329], [6.973, 6.923, 18.048], [3.841, 4.795, 5.632], [1.033, 4.197, 7.415], [7.846, 0.888, 6.742], [7.364, 1.09, 9.846], [4.826, 1.463, 11.244], [4.77, 3.497, 5.233], [6.399, 6.395, 11.692], [8.992, 3.591, 12.28], [1.767, 7.83, 15.123], [8.081, 8.376, 6.727], [1.217, 0.791, 8.065], [8.296, 5.837, 15.368], [1.856, 8.238, 7.245], [2.135, 1.839, 15.083], [0.964, 10.166, 9.308], [8.982, 2.022, 6.447], [10.392, 9.069, 8.697], [4.9, 5.801, 11.656], [5.085, 8.249, 9.757], [6.653, 7.944, 12.183], [2.26, 1.358, 6.962], [3.602, 4.779, 7.231], [3.718, 9.927, 8.455], [7.476, 9.35, 12.107], [2.317, 4.683, 5.039], [8.603, 2.06, 10.322], [2.2, 2.842, 11.992], [7.567, 8.204, 8.287], [1.594, 2.268, 5.813], [10.159, 4.002, 5.202], [4.715, 6.122, 5.31], [6.066, 3.047, 6.116], [2.704, 6.497, 10.42], [5.854, 1.728, 9.943], [0.318, 7.854, 7.721], [0.245, 6.421, 8.494], [0.222, 0.209, 10.648], [8.157, 9.908, 6.186], [0.693, 2.626, 11.401], [4.162, 3.597, 8.173], [10.166, 0.451, 13.419], [3.907, 9.369, 9.951], [7.372, 3.883, 5.591], [3.384, 2.216, 7.774], [7.768, 0.681, 8.328], [3.17, 9.232, 7.079], [5.41, 7.195, 6.32], [4.041, 4.194, 9.671], [6.936, 6.434, 10.136], [10.347, 10.018, 12.077], [5.585, 6.609, 7.835], [2.811, 0.039, 6.185], [3.259, 1.97, 11.131], [9.612, 7.793, 6.6], [8.996, 4.578, 7.476], [4.389, 8.449, 6.388], [5.712, 3.369, 7.688], [4.14, 8.806, 16.162], [4.208, 0.045, 23.532], [3.95, 0.704, 18.09], [5.68, 0.046, 22.147], [0.401, 8.553, 18.616], [2.915, 8.803, 23.904], [8.2, 7.044, 21.953], [6.883, 8.678, 20.379], [1.706, 8.833, 20.272], [4.891, 2.368, 17.2], [8.204, 3.545, 21.954], [6.976, 3.493, 18.084], [4.208, 3.546, 23.535], [6.792, 5.298, 22.439], [2.103, 0.198, 15.1], [8.492, 7.499, 16.497], [5.675, 7.047, 22.145], [0.109, 1.795, 23.955], [0.108, 8.797, 23.958], [5.673, 5.187, 18.502], [9.186, 1.335, 19.227], [8.19, 3.264, 19.567], [4.246, 6.574, 17.915], [4.383, 5.418, 20.107], [2.955, 0.047, 21.946], [5.356, 8.794, 23.96], [9.292, 8.937, 19.742], [9.46, 3.545, 23.535], [1.704, 7.09, 18.319], [1.542, 5.3, 22.433], [4.943, 4.385, 16.741], [10.116, 8.779, 16.786], [9.106, 0.792, 16.461], [1.545, 1.798, 22.432], [0.424, 7.049, 22.142], [4.683, 3.137, 19.057], [6.795, 1.796, 22.44], [2.089, 1.895, 20.23], [6.998, 1.78, 20.38], [2.761, 0.063, 19.613], [8.066, 7.153, 19.78], [5.68, 3.547, 22.148], [7.296, 5.231, 20.135], [1.544, 8.798, 22.43], [0.429, 0.048, 22.141], [0.107, 5.297, 23.958], [5.353, 5.297, 23.961], [9.944, 3.571, 18.468], [10.393, 1.681, 17.617], [9.458, 7.046, 23.535], [8.206, 0.04, 21.954], [1.71, 5.341, 20.3], [4.068, 8.914, 19.294], [2.361, 4.214, 18.017], [7.908, 10.488, 19.93], [2.953, 3.548, 21.951], [9.463, 0.044, 23.534], [8.166, 5.298, 23.908], [8.169, 1.798, 23.909], [7.547, 0.597, 15.18], [2.913, 5.302, 23.904], [10.452, 4.428, 14.225], [5.869, 0.922, 16.188], [6.794, 8.796, 22.438], [2.948, 7.056, 21.949], [0.428, 3.548, 22.142], [2.916, 1.799, 23.903], [4.205, 7.048, 23.533], [5.357, 1.796, 23.961], [3.181, 7.061, 19.665], [6.566, 10.271, 18.434], [8.166, 8.796, 23.911], [3.014, 3.751, 19.904], [9.556, 6.773, 18.396], [1.375, 7.468, 11.306], [7.064, 3.281, 12.913], [2.063, 2.359, 13.546], [9.322, 5.804, 13.602], [1.038, 5.499, 16.334], [0.557, 5.283, 18.34], [10.368, 6.37, 12.113], [3.668, 5.815, 14.757], [1.119, 0.067, 18.309], [0.724, 2.273, 15.788], [7.249, 10.13, 13.48], [2.693, 4.371, 11.933], [7.946, 2.34, 14.415], [5.577, 2.114, 12.476], [1.029, 8.994, 12.581], [9.903, 2.501, 14.021], [7.18, 8.947, 16.161], [5.293, 9.355, 17.382], [3.346, 2.523, 15.889], [9.503, 7.93, 14.539], [7.227, 5.403, 12.662], [0.649, 9.216, 14.811], [2.93, 5.266, 16.308]]}, "structure_after_r2SCAN": {"cell_angstrom": [10.5, 10.5, 29.0], "elements": "O Si Si Si O O O Si O O O Si Si O Si O Si Si Si O Si O O Si O O O Si Si O O O O O Si O O Si O O Si O O O O Si O O Si O O O O Si O Si O O O Si Si O O Si O O O O O O O O Hf O O Hf O O O O Hf O O Hf Hf O Hf O O O Hf O Hf O O O O O Hf O Hf O O O Hf O O Hf O O Hf Hf O O Hf O O O O Hf Hf O O O O Hf O Hf O O Hf O O O Hf O O O Hf O Hf O O Hf O Mg Mg O U O Mg O O O O O O O O O Mg O U O O O U U", "tags": "111000111110010001101110010110011100010110000011001010110000011100100001212122111212211222111112212121112212111121222211221111222212112222221121111111111111111111111111", "positions_angstrom": [[4.453, 10.307, 11.113], [3.607, 5.253, 10.828], [6.317, 7.419, 9.017], [1.159, 3.825, 5.828], [6.919, 7.622, 5.844], [6.469, 1.469, 6.065], [10.122, 4.183, 9.762], [9.741, 3.09, 10.892], [9.125, 8.962, 11.823], [7.256, 10.201, 10.721], [2.19, 9.193, 10.051], [8.874, 3.632, 6.153], [10.361, 4.846, 8.329], [7.215, 6.906, 17.867], [3.841, 4.795, 5.632], [1.033, 4.197, 7.415], [7.846, 0.888, 6.742], [7.381, 1.059, 9.843], [4.847, 1.43, 11.226], [4.77, 3.497, 5.233], [6.417, 6.369, 11.664], [9.041, 3.604, 12.244], [2.043, 7.894, 15.021], [8.081, 8.376, 6.727], [1.217, 0.791, 8.065], [8.472, 5.744, 15.234], [1.856, 8.238, 7.245], [2.346, 1.802, 14.972], [0.977, 10.158, 9.289], [8.982, 2.022, 6.447], [10.392, 9.069, 8.697], [4.914, 5.801, 11.642], [5.102, 8.245, 9.761], [6.705, 7.904, 12.172], [2.26, 1.358, 6.962], [3.602, 4.779, 7.231], [3.718, 9.927, 8.455], [7.533, 9.298, 12.041], [2.317, 4.683, 5.039], [8.621, 2.012, 10.353], [2.25, 2.825, 11.906], [7.567, 8.204, 8.287], [1.594, 2.268, 5.813], [10.159, 4.002, 5.202], [4.715, 6.122, 5.31], [6.066, 3.047, 6.116], [2.752, 6.482, 10.333], [5.877, 1.691, 9.941], [0.318, 7.854, 7.721], [0.245, 6.421, 8.494], [0.252, 0.197, 10.641], [8.157, 9.908, 6.186], [0.72, 2.591, 11.386], [4.162, 3.597, 8.173], [10.262, 0.322, 13.415], [3.911, 9.349, 9.941], [7.372, 3.883, 5.591], [3.384, 2.216, 7.774], [7.768, 0.681, 8.328], [3.17, 9.232, 7.079], [5.41, 7.195, 6.32], [4.089, 4.184, 9.668], [6.948, 6.415, 10.113], [10.401, 9.928, 12.026], [5.585, 6.609, 7.835], [2.811, 0.039, 6.185], [3.3, 1.969, 11.031], [9.612, 7.793, 6.6], [8.996, 4.578, 7.476], [4.389, 8.449, 6.388], [5.712, 3.369, 7.688], [4.406, 8.789, 16.005], [4.453, 0.004, 23.338], [4.222, 0.658, 17.926], [5.926, 0.005, 21.953], [0.648, 8.504, 18.459], [3.161, 8.762, 23.71], [8.446, 7.003, 21.759], [7.124, 8.635, 20.186], [1.956, 8.781, 20.085], [5.158, 2.339, 17.021], [8.449, 3.504, 21.76], [7.197, 3.407, 17.881], [4.454, 3.504, 23.341], [7.038, 5.257, 22.244], [2.301, 0.162, 14.998], [8.736, 7.414, 16.349], [5.921, 7.006, 21.951], [0.354, 1.754, 23.761], [0.354, 8.756, 23.763], [5.892, 5.14, 18.328], [9.448, 1.295, 19.081], [8.408, 3.218, 19.376], [4.504, 6.573, 17.747], [4.599, 5.376, 19.925], [3.2, 0.005, 21.752], [5.601, 8.753, 23.766], [9.54, 8.882, 19.578], [9.706, 3.504, 23.341], [1.95, 7.044, 18.125], [1.787, 5.259, 22.239], [5.164, 4.372, 16.562], [10.353, 8.724, 16.625], [9.414, 0.727, 16.321], [1.791, 1.756, 22.238], [0.67, 7.008, 21.948], [4.902, 3.126, 18.858], [7.041, 1.754, 22.246], [2.313, 1.859, 20.021], [7.228, 1.724, 20.18], [3.01, 0.033, 19.429], [8.3, 7.117, 19.605], [5.926, 3.506, 21.954], [7.522, 5.181, 19.932], [1.79, 8.757, 22.236], [0.675, 0.006, 21.947], [0.352, 5.256, 23.763], [5.599, 5.256, 23.767], [10.16, 3.538, 18.298], [10.663, 1.643, 17.502], [9.703, 7.005, 23.34], [8.452, -0.002, 21.76], [1.938, 5.313, 20.114], [4.319, 8.881, 19.144], [2.558, 4.18, 17.827], [8.164, 10.448, 19.752], [3.198, 3.507, 21.756], [9.708, 0.002, 23.34], [8.412, 5.257, 23.714], [8.414, 1.757, 23.715], [7.799, 0.526, 15.084], [3.158, 5.261, 23.71], [10.597, 4.424, 14.063], [6.11, 0.846, 16.045], [7.039, 8.755, 22.244], [3.194, 7.014, 21.754], [0.673, 3.507, 21.948], [3.162, 1.758, 23.709], [4.45, 7.007, 23.339], [5.602, 1.754, 23.766], [3.408, 7.025, 19.498], [6.837, 10.211, 18.244], [8.412, 8.754, 23.717], [3.225, 3.72, 19.702], [9.797, 6.73, 18.225], [1.364, 7.406, 11.153], [7.115, 3.211, 12.891], [2.18, 2.291, 13.438], [9.389, 5.742, 13.433], [1.243, 5.508, 16.12], [0.77, 5.237, 18.13], [10.366, 6.287, 11.904], [3.793, 5.75, 14.532], [1.374, 0.005, 18.132], [0.961, 2.279, 15.688], [7.362, 10.118, 13.389], [2.699, 4.364, 11.869], [8.121, 2.299, 14.345], [5.589, 2.076, 12.469], [1.092, 8.896, 12.487], [10.08, 2.499, 13.99], [7.48, 8.896, 15.996], [5.548, 9.279, 17.25], [3.594, 2.484, 15.713], [9.75, 7.805, 14.411], [7.26, 5.368, 12.615], [0.836, 9.193, 14.704], [3.141, 5.286, 16.14]]}, "run_times": ["melt and quench of 2 cells with the learned potential PET-MAD, 64 runs (168 atoms): 2,465 to 4,937 s each on 4 vCPUs (AMD EPYC, Intel Xeon).", "r²SCAN relaxation, 128 runs (168 atoms): 427 to 2,432 s each on 16 vCPUs (AMD EPYC, Intel Xeon).", "HSE06 single point, 4 runs (168 atoms): 837 to 1,033 s each on 16 vCPUs (AMD EPYC)."]}